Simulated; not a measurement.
{"formula": "Na3NpO4(OH)2·6H2O", "space_group": "C2/c", "property": "spin–orbit splittings at the band edges", "method": {"name": "r²SCAN with spin–orbit coupling", "program": "dft", "known_error": "In our tests on 11 semiconductors with no atom heavier than tellurium, r²SCAN's split-off energies were typically 5% under the measured ones (in Carrier and Wei, arXiv:cond-mat/0403409), while its gaps are usually too narrow, and its spin splittings have had only one test against measurement (Sakano et al., arXiv:1205.3005)."}, "notes": ["The bands, and so the gap, were made self-consistent with spin–orbit coupling, with no atom moved.", "The crystal has an inversion, which with time reversal keeps every level twofold, so no band's spins are split.", "Coordinates of k are in the reciprocal axes of the conventional cell.", "The remaining notes are on the crystal's structure and ground state.", "Where empty 5f levels set the gap, that in r²SCAN+rVV10 can be far narrower than a hybrid functional's, and we haven't tested it against measurement.", "With spin–orbit coupling a gap in r²SCAN+rVV10 is usually too narrow, so it needn't be nearer the real one than the gap without."], "structure": {"cell": {"a": 12.942, "b": 8.737, "c": 10.919, "beta": 118.07}, "sites": [["Na", "4e", 0, 0.5818, 0.25], ["Na", "8f", 0.1286, 0.1599, 0.3843], ["Np", "4c", 0.25, 0.25, 0], ["O", "8f", 0.0622, 0.0438, 0.1682], ["O", "8f", 0.0962, 0.3795, 0.0048], ["O", "8f", 0.1329, 0.391, 0.272], ["O", "8f", 0.1551, 0.233, 0.8036], ["O", "8f", 0.1562, 0.3267, 0.5623], ["O", "8f", 0.1936, 0.0597, 0.0246], ["H", "8f", 0.0233, 0.333, 0.9903], ["H", "8f", 0.0832, 0.0598, 0.7065], ["H", "8f", 0.0996, 0.0546, 0.1092], ["H", "8f", 0.1349, 0.3827, 0.1833], ["H", "8f", 0.1311, 0.4354, 0.5436], ["H", "8f", 0.1672, 0.3019, 0.6552], ["H", "8f", 0.2035, 0.4463, 0.3361]], "relaxed_in": "r²SCAN+rVV10", "starting_structure": "a calculated one from the Materials Project"}, "values": {"r²SCAN_gap_without_the_coupling_eV": 1.81, "r²SCAN_gap_with_the_coupling_eV": 1.5, "valence_top_at": "zone-boundary point k = (0.5, 0.5, −0.5)", "conduction_bottom_at": "Γ", "valence_spin_splitting_meV": 0, "valence_spin_splitting_coefficient_α_eV_Å": 0, "conduction_spin_splitting_meV": 0, "conduction_spin_splitting_coefficient_α_eV_Å": 0}, "ground_state": {"method": "r²SCAN+rVV10", "program": "dft", "energy_above_hull_meV_per_atom": 2, "magnetic_order": "none"}, "notes_on_the_results": {"notes": ["Without the coupling, neither edge is a threefold level that lies clear of the other bands, so no split-off energy is given."]}, "run_times": {"this_property": ["r²SCAN single point, 2 runs (60 atoms): 11 s (18 k-points) and 26 s (75 k-points) on 16 vCPUs (AMD EPYC).", "r²SCAN single point with band energies, 2 runs (60 atoms, 18 k-points): 16 s (bands at 20 k-points) and 34 s (bands at 66 k-points) on 16 vCPUs (AMD EPYC).", "r²SCAN+SOC single point with band energies (60 atoms, 18 k-points, with a search for the band edges over many further k-points): 28 min on 16 vCPUs (AMD EPYC).", "Together these used 7.8 vCPU-hours."]}}